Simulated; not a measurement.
{"formula": "Sc4C2O", "space_group": "R-3m", "property": "electric field gradients and quadrupole couplings", "method": {"name": "r²SCAN", "program": "dft", "known_error": "In our tests on 74 crystals, 83 quadrupole couplings of various elements lay typically 10% from the measured ones, and within 25% four times in five, though small ones can be far off."}, "notes": ["The gradients are for atoms at rest. Vzz is the tensor's principal value of largest size. A coupling is the size of eQVzz/h, for the isotope's tabulated quadrupole moment Q (Stone, IAEA, INDC(NDS)-0833, 2021). A site's number counts its element's sites in the structure's order."], "caution": "Some of these results are doubtful; see the notes after them.", "values": {"sites": {"Sc1": {"Vzz_1e21_V_per_m2": 0.14, "asymmetry": 0.0, "Vzz_axis": "along c", "isotope": "45Sc", "quadrupole_coupling_size_MHz": 0.759, "highest_NQR_line_MHz": 0.163}, "Sc2": {"Vzz_1e21_V_per_m2": 0.82, "asymmetry": 0.0, "Vzz_axis": "along c", "isotope": "45Sc", "quadrupole_coupling_size_MHz": 4.34, "highest_NQR_line_MHz": 0.93}, "C": {"Vzz_1e21_V_per_m2": 0.46, "asymmetry": 0.0}, "O": {"Vzz_1e21_V_per_m2": -1.55, "asymmetry": 0.0, "isotope": "17O", "quadrupole_coupling_size_MHz": 0.958, "highest_NQR_line_MHz": 0.287}}}, "structure": {"cell": {"a": 3.275, "c": 32.871}, "sites": [["Sc", "6c", 0, 0, 0.1164], ["Sc", "6c", 0, 0, 0.2926], ["C", "6c", 0, 0, 0.4138], ["O", "3a", 0, 0, 0]], "relaxed_in": "r²SCAN", "starting_structure": "a calculated one from the Alexandria database"}, "ground_state": {"method": "r²SCAN", "program": "dft", "energy_above_hull_meV_per_atom": 24, "magnetic_order": "none"}, "notes_on_the_results": {"notes": ["At Sc1, a coarser mesh of k-points changes the gradient by 9%.", "At C and O, a coarser mesh of k-points may change the gradient by up to a quarter, or by 0.04 × 10²¹ V/m² where it is small."]}, "run_times": {"this_property": ["r²SCAN single point with electric field gradients (7 atoms, 4,563 k-points): 14 s on 16 vCPUs (AMD EPYC).", "r²SCAN single point with electric field gradients (7 atoms, 2,000 k-points): 16 s on 4 vCPUs (AMD EPYC).", "Together these used 4.8 vCPU-minutes."]}}